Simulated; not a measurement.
{"formula": "PbB2O3F2", "space_group": "P31m", "property": "refractive index and optical absorption", "method": {"name": "r²SCAN by independent particles, moved to HSE06's gap, without excitons, local fields, phonons or spin–orbit coupling", "program": "dft", "known_error": "In our tests on 54 crystals with direct gaps over 1.2 eV, it missed the refractive index measured below the gap by 3% on average, while Abbe numbers were about a quarter too high, and absorption near the edge was often only half the measured."}, "notes": ["The onsets share the error of HSE06's gap. In our tests on ten halides of Tl or Pb, HSE06 without spin–orbit coupling missed the measured gap by 0.3 eV on average, either way.", "In our tests on five halides of Tl or Pb, HSE06's gap with the coupling was 0.4 to 1.0 eV narrower than the measured one.", "Coordinates of k are in the reciprocal axes of the conventional cell.", "The remaining notes are on the crystal's structure and ground state.", "The gap in r²SCAN is typically 20 to 30% too narrow, by our tests.", "With spin–orbit coupling a gap in r²SCAN is usually too narrow, so it needn't be nearer the real one than the gap without."], "caution": "Some of these results are doubtful; see the notes after them.", "values": {"refractive_index_at_long_wavelengths": 1.79, "electronic_permittivity": 3.21, "refractive_index_at_589_nm": 1.81, "refractive_index_at_589_nm_by_polarisation": {"across c": 1.81, "along c": 1.83}, "birefringence_at_long_wavelengths": 0.02, "birefringence_at_589_nm": 0.022, "abbe_number": 52, "onset_of_direct_absorption_at_1_per_μm_eV": 6.95, "onset_above_band_gap_eV": 0.21, "onset_of_direct_absorption_at_10_per_μm_eV": 7.01, "direct_absorption_at_589_nm_per_μm": 0, "efficiency_of_an_ideal_solar_cell_0.5_μm_thick_by_direct_absorption_percent": 0.0}, "structure": {"cell": {"a": 4.527, "c": 4.716}, "sites": [["Pb", "1a", 0, 0, 0], ["B", "2b", "1/3", "2/3", 0.4364], ["O", "3c", 0.3998, 0, 0.3381], ["F", "2b", "1/3", "2/3", 0.7451]], "relaxed_in": "r²SCAN", "starting_structure": "a calculated one from the Open Quantum Materials Database"}, "ground_state": {"method": "r²SCAN", "program": "dft", "energy_above_hull_meV_per_atom": 0, "magnetic_order": "none"}, "notes_on_the_results": {"notes": ["Every transition is moved up by 0.92 eV, which makes the least direct gap 6.95 eV, as in HSE06. The band gap in HSE06 is 6.73 eV, and without phonons nothing is absorbed between the two.", "The transition across r²SCAN's least direct gap, at a point near k = (0.44, 0, 0), is allowed: its Kane energy 2|p|²/m is 1.62 eV, as a mean over polarisations (2.4 across c and 0.15 along c).", "The polarisations' onsets lie close together: their spread, from where one reaches 1 per μm to where all do, is 0.08 eV.", "Up to 14 eV, the mean ε₂, smoothed, has peaks of 3.1 at 7.6 eV, 8.6 at 8.4 eV, 4.7 at 9.5 eV and 2.9 at 13.6 eV.", "Spin–orbit coupling, which is left out, narrows the least direct gap by 0.66 eV, and may move the onsets by as much."]}, "run_times": {"this_property": ["HSE06 single point with band energies (8 atoms, 4×4×4 k-mesh, bands at 4 k-points): 9 s on 16 vCPUs (AMD EPYC).", "r²SCAN single point with independent-particle optics, 2 runs (8 atoms, 6×6×6 k-mesh): 7 s (1 k-point for the optics, 16 empty bands) and 2.7 min (22 empty bands) on 4 vCPUs (AMD EPYC).", "Together these used 14 vCPU-minutes."]}}